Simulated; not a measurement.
{"formula": "La8Ga2Si", "space_group": "C2/m", "property": "optical response and colour of a metal", "method": {"name": "r²SCAN", "program": "dft", "known_error": "In our tests on 21 metals, its reflectance near 633 nm missed the measured one by 4 percentage points in the median, but by 19 to 28 in copper, TiN and AuAl₂, and in an earlier test by 38 in VN."}, "notes": ["The spectrum is that of independent particles, without local fields or spin–orbit coupling. The free electrons' damping isn't calculated, but taken as 0.1 eV. The transitions between bands are smeared by 0.1 eV, and their lifetimes, which would smooth peaks and dips, are left out.", "A reflectance is a flat surface's at normal incidence, and the colour is that of its mirror reflection in daylight. They and ε are means over polarisations. The film is free-standing and has that mean ε, and the sunlight is AM1.5G. The sphere is far smaller than the wavelength, and a value for a range is a mean over photon energy.", "r²SCAN misplaces the f levels of La, so the transitions from or to them are unreliable.", "The lowest plasmon is taken as the first energy at which ε₁ rises through zero with an ε₂ under 2, or under 5 if that zero is sharp. The strongest peak of energy loss can lie far higher. Over 8 eV ε₁ often grazes zero, so the plasmon can be many eV wide, and another zero could have counted. Its energy hasn't been tested against measurement."], "values": {"unscreened_plasma_energy_of_free_electrons_eV": 2.15, "least_unscreened_plasma_energy_over_polarisations_eV": 2.02, "polarisation_of_plasmon_and_onset": "in the direction in which the crystal conducts best", "lowest_plasmon_eV": 11.75, "interband_onset_eV": null, "reflectance_percent": {"450 nm": 62, "550 nm": 63, "633 nm": 63, "650 nm": 63}, "permittivity_at_633_nm": {"ε1": -6.9, "ε2": 26}, "interband_ε2": {"0.5 eV": 87, "0.75 eV": 59, "1 eV": 46, "1.25 eV": 38, "1.5 eV": 32, "2 eV": 25, "3 eV": 12, "5 eV": 4.9}, "plasmonic_quality_−ε1/ε2_at_633_nm": 0.26, "colour_CIELAB": {"L*": 83, "a*": -1, "b*": 1, "C*": 1}, "sunlight_absorbed_by_an_opaque_piece_percent": 36, "daylight_through_a_10_nm_film_percent": 19, "width_of_hyperbolic_range_eV": 0.0, "absorption_of_a_small_sphere_in_water_um2_per_um3": {"400 to 700 nm": 14, "700 to 1350 nm": 4.1}, "mean_interband_ε2_from_800_to_2500_nm": 49}, "structure": {"cell": {"a": 19.135, "b": 5.181, "c": 7.152, "beta": 108.87}, "sites": [["La", "4i", 0.0887, 0, 0.4592], ["La", "4i", 0.158, 0, 0.9726], ["La", "4i", 0.2906, 0, 0.6884], ["La", "4i", 0.4948, 0, 0.2297], ["Ga", "4i", 0.3277, 0, 0.2785], ["Si", "2a", 0, 0, 0]], "relaxed_in": "r²SCAN", "starting_structure": "a calculated one from the Alexandria database"}, "ground_state": {"method": "r²SCAN", "program": "dft", "energy_above_hull_meV_per_atom": 47, "magnetic_order": "none"}, "notes_on_the_results": {"notes": ["The free electrons' plasma energy is 2.15 eV (2.4 at 11° from a, 2.1 along b and 2.0 at 30° from c). The plasmon is given for light polarised in the direction in which the crystal conducts best. That polarisation's ε₁ first rises through zero at 0.25 eV, but with an ε₂ of 198 that is too damped to count as a plasmon. The lowest zero that is sharp, or has little loss, is the plasmon at 11.75 eV.", "For light polarised in the direction in which the crystal conducts best, the ε₂ of the transitions between bands is already over 1 at 0.3 eV, the lowest energy that is looked at, so no onset is given. A clear window, in which it stays under 1 just above the plasmon, is looked for only where the plasmon lies under 5 eV.", "The absorption of a small sphere of it in water has no strong, clear peak between 0.5 and 5 eV, but rises to 107 μm² per μm³ by 5 eV. The sphere's plasmon needs ε₁ near −3.5 and a small ε₂.", "From 0.3 eV, the lowest energy that is looked at, to 1.51 eV, ε₁ is negative for one polarisation and positive for another. But to count as hyperbolic it has to be larger in size than ε₂ in both, and no such range is 0.05 eV wide. Within that stretch it comes nearest at 1.24 eV, where ε is −11 + 39i at 25° from a and 6.8 + 37i along b."]}, "run_times": {"this_property": ["r²SCAN single point with independent-particle optics (11 atoms, 200 k-points, 100-point k-mesh for the optics, 247 bands, k·p interpolation between the k-points): 73 s on 16 vCPUs (AMD EPYC)."]}}